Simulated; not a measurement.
{"formula": "AgGaTeSe", "space_group": "Cc", "property": "large polarons", "method": {"name": "r²SCAN+rVV10, by Fröhlich's model and Feynman's solution of it, from the band masses, the Born charges and the vibrations at Γ, with the response to a field in r²SCAN", "program": "dft", "known_error": "In our tests on six simple semiconductors and halides, the electrons' coupling lay within 20% of the value that follows from measurements in five (listed by Devreese, arXiv:cond-mat/0004497) and was half of it in CuCl (whose measured phonon we took from memory), and holes, edges of d or f bands and compounds of Pb, Bi or Po weren't tested."}, "notes": ["Spin–orbit coupling is left out. Where an edge is made of the levels of Te or Se, other than s levels, it can change that carrier's mass severalfold, and the other values change with the mass.", "Masses are in electron masses, at the polar phonons' energy from each band edge, and α is the Fröhlich coupling. The model leaves out short-range forces, which can trap a carrier whatever its α.", "The remaining notes are on the crystal's structure and ground state.", "r²SCAN+rVV10 puts Cu's and Ag's filled d levels too high, so such a compound's gap is typically 0.6 to 1.1 eV too narrow, and can close."], "caution": "Some of these results are doubtful; see the notes after them.", "values": {"electron_frohlich_coupling": 0.176, "electron_polaron_binding_meV": 4.3, "electron_polaron_mass_m_e": 0.093, "hole_frohlich_coupling": 0.319, "hole_polaron_binding_meV": 7.9, "hole_polaron_mass_m_e": 0.28, "mean_longitudinal_polar_phonon_meV": 25}, "structure": {"cell": {"a": 8.705, "b": 8.712, "c": 7.11, "beta": 126.14}, "sites": [["Ag", "4a", 0, 0.1362, 0], ["Ga", "4a", 0.0219, 0.3845, 0.4986], ["Te", "4a", 0.1508, 0.1346, 0.7493], ["Se", "4a", 0.1265, 0.3905, 0.2487]], "relaxed_in": "r²SCAN+rVV10", "starting_structure": "a calculated one from the Open Quantum Materials Database"}, "ground_state": {"method": "r²SCAN+rVV10", "program": "dft", "energy_above_hull_meV_per_atom": 12, "magnetic_order": "none"}, "notes_on_the_results": {"notes": ["ε∞ is 8.90 and ε₀ is 11.4, and 1/ε∞ − 1/ε₀, as a mean over directions, is 0.0246. The longitudinal polar modes that screen most lie between 17 and 31 meV.", "Electrons, at Γ: the conductivity mass is 0.091, and α uses ⟨√m⟩² = 0.088. Summed over the polar modes, α is 0.18, and with a mean phonon of 25 meV the length √(ħ/2mω) is 41.8 Å. The polaron is bound by 4.3 meV, and its mass is 0.093.", "Holes, at Γ: the conductivity mass is 0.26, and α uses ⟨√m⟩² = 0.29. Summed over the polar modes, α is 0.32, and with a mean phonon of 25 meV the length √(ħ/2mω) is 23.0 Å. The polaron is bound by 7.9 meV, and its mass is 0.28. With the band's anisotropy, the coupling adds to the polaron's mass, to first order, as α = 0.43 would in a round band. By direction and band, the masses run from about 0.084 to 0.64 or more, so one mass stands for them only roughly.", "Each band within 0.12 eV of an edge is calculated out to 0.4 Å⁻¹ from it, and interpolated smoothly between the calculated directions. The conductivity mass is from the carriers' mean squared speed in those bands, by Boltzmann's weights. Their kT is set to two fifths of the phonons' energy, so that a parabolic band's current would be carried at that energy.", "For the coupling and the range of masses, a band is taken as a parabola in each direction, which understates α and the polaron's mass where it flattens further out. Where it doesn't reach the phonons' energy, the parabola is fitted where it comes nearest to that, and is rough. In the coupling, a split-off band counts by its Boltzmann factor at 300 K, or is left out if it's over 0.04 eV away and flat in some direction. A polaron's mass is the conductivity mass times the factor that Feynman's whole solution gives for the ellipsoid that best fits its band.", "With so narrow a calculated gap, ε∞ and a light band's mass can be far off, and the polarons' values with them."]}, "run_times": {"this_property": ["r²SCAN+rVV10 finite-difference Γ-point phonons with their ground state (8 atoms, 180 k-points): 14 min on 16 vCPUs (Intel Xeon).", "r²SCAN DFPT permittivity and Born charges with their ground state (8 atoms, 180 k-points, 10×10×10 k-mesh for the field's response in a reduced basis): 4.2 min on 16 vCPUs (AMD EPYC).", "r²SCAN DFPT permittivity and Born charges with their ground state (8 atoms, 768 k-points, 3,528-point k-mesh for the field's response in a reduced basis): 10 min on 32 vCPUs (AMD EPYC).", "r²SCAN+rVV10 single point with band energies (8 atoms, 5×5×5 k-mesh, bands at 105 k-points): 24 s on 16 vCPUs (Intel Xeon).", "Together these used 10 vCPU-hours."]}}